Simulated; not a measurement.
{"formula": "CaBi2F12", "space_group": "P-1", "property": "Seebeck coefficient against doping and temperature", "of": {"carriers": "electrons"}, "method": {"name": "Boltzmann equation at a constant relaxation time, on r²SCAN's bands with spin–orbit coupling and without rVV10", "program": "The DFT code and BoltzTraP2 26.3.1", "known_error": "In our only tests with gaps over 1 eV in r²SCAN, on three oxides and TiCoSb, whose gaps reach 2.2 eV, it fell short of all 14 measured coefficients, typically by a third. Our checks add no k-points between the lines that a note describes, so a value can occasionally be off by several times what they show, above all where many bands cross near an edge, as in a supercell."}, "notes": ["Each mass is that of one parabolic band with as many electrons and the same conductivity or Seebeck coefficient.", "The values without an axis are for grains of all orientations side by side. In so low a symmetry the axes are the conductivity's principal ones, which are found anew at each doping and temperature.", "While one sign of carrier conducts, the coefficient depends on how the relaxation time changes with energy, and not on its length. The second set of values has scattering in proportion to the density of states, which in doped crystals missed measurements by more, nearly always falling short, and sometimes had the wrong sign.", "The highest power factor is sought among the dopings of 10¹⁷ to 10²¹ per cm³ that give the coefficient the carriers' own sign, and leave the Fermi level within 0.5 eV of the gap.", "Doping only moves the Fermi level in the static crystal's bands, which is crude at 10²¹ per cm³. Phonon drag and polarons are left out, and whether the crystal can be so doped or so heated isn't calculated.", "The remaining notes are on the crystal's structure and ground state.", "The gap of a halide in r²SCAN+rVV10 is typically 25 to 35% too narrow, by our tests."], "structure": {"cell": {"a": 5.082, "b": 5.732, "c": 8.792, "alpha": 104.57, "beta": 91.19, "gamma": 115.88}, "sites": [["Ca", "1a", 0, 0, 0], ["Bi", "2i", 0.2259, 0.4734, 0.7163], ["F", "2i", 0.1864, 0.7316, 0.6163], ["F", "2i", 0.1999, 0.7559, 0.2877], ["F", "2i", 0.2156, 0.7254, 0.9275], ["F", "2i", 0.2892, 0.2653, 0.8595], ["F", "2i", 0.2976, 0.2461, 0.531], ["F", "2i", 0.3304, 0.2846, 0.2187]], "relaxed_in": "r²SCAN+rVV10", "starting_structure": "a guess, made by putting other elements into another crystal's structure, and relaxing or resizing it with learned potentials"}, "values": {"net_doping_per_cm3": [1e+18, 1e+19, 1e+20, 1e+21], "seebeck_coefficient_microvolt_per_K": {"300 K": [-512, -316, -139, -31], "600 K": [-603, -406, -215, -60], "900 K": [-655, -457, -262, -87]}, "seebeck_coefficient_with_scattering_by_density_of_states_microvolt_per_K": {"300 K": [-461, -266, -94, 8], "600 K": [-546, -348, -158, -4], "900 K": [-596, -398, -203, -26]}, "seebeck_coefficient_by_axis_microvolt_per_K": {"best conducting": {"300 K": [-512, -316, -138, -39], "600 K": [-605, -407, -218, -73], "900 K": [-662, -464, -270, -101]}, "second": {"300 K": [-513, -317, -139, -36], "600 K": [-604, -406, -215, -68], "900 K": [-658, -460, -266, -94]}, "third": {"300 K": [-512, -316, -139, -15], "600 K": [-602, -404, -212, -31], "900 K": [-642, -444, -247, -60]}}, "conductivity_over_relaxation_time_1e18_per_ohm_m_s": {"300 K": [0.022, 0.22, 2.1, 14], "600 K": [0.019, 0.19, 1.8, 12], "900 K": [0.015, 0.15, 1.5, 10]}, "conductivity_over_relaxation_time_by_axis_1e18_per_ohm_m_s": {"best conducting": {"300 K": [0.023, 0.23, 2.2, 15], "600 K": [0.02, 0.2, 1.9, 14], "900 K": [0.016, 0.16, 1.6, 11]}, "second": {"300 K": [0.023, 0.22, 2.1, 14], "600 K": [0.019, 0.19, 1.9, 13], "900 K": [0.016, 0.16, 1.5, 11]}, "third": {"300 K": [0.022, 0.22, 2.0, 13], "600 K": [0.019, 0.18, 1.8, 10], "900 K": [0.014, 0.14, 1.4, 8.0]}}, "fermi_level_above_the_conduction_band_bottom_eV": {"300 K": [-0.09, -0.03, 0.05, 0.25], "600 K": [-0.24, -0.12, 0.01, 0.23], "900 K": [-0.42, -0.24, -0.05, 0.19]}, "conductivity_mass_in_electron_masses": {"300 K": [1.3, 1.3, 1.3, 2.0], "600 K": [1.5, 1.5, 1.5, 2.3], "900 K": [1.8, 1.8, 1.9, 2.8]}, "seebeck_mass_in_electron_masses": {"300 K": [1.2, 1.2, 1.2, 1.0], "600 K": [1.2, 1.2, 1.2, 1.0], "900 K": [1.2, 1.2, 1.2, 1.0]}, "highest_power_factor_over_relaxation_time_1e10_W_per_m_K2_s": {"300 K": 4.1, "600 K": 9.2, "900 K": 12}, "doping_at_that_power_factor_per_cm3": {"300 K": 1e+20, "600 K": 2e+20, "900 K": 3e+20}, "seebeck_coefficient_at_that_power_factor_microvolt_per_K": {"300 K": -141, "600 K": -160, "900 K": -176}, "gap_of_these_bands_eV": 3.58}, "ground_state": {"method": "r²SCAN+rVV10", "program": "dft", "energy_above_hull_meV_per_atom": 0, "magnetic_order": "none"}, "notes_on_the_results": {"notes": ["The bands have a gap of 3.58 eV, against a gap of 3.54 eV without spin–orbit coupling.", "Within 0.3 eV of their bottom, the conduction bands have minima at Γ (one valley).", "The sums count the calculated bands' states within 1.2 eV of the band edges, with BoltzTraP2's limit on the Fermi function's argument (fd._FD_XMAX) set to 60. For the second set, our script finds the mean squared velocity at each energy in bins of 0.005 meV, on up to eight randomly shifted k-meshes.", "BoltzTraP2 interpolated the bands from 1,204 k-points that symmetry leaves distinct, and misses further points near the edges by about 1 meV. The crystal's lattice planes lie up to 8.4 Å apart, so each k-point near a band edge was put on a line of 16 across the zone, at right angles to those planes. As a check, the sums were repeated with lines of half as many, and with a Fourier series that is smoother from one line to the next, each time with other random shifts. That changes the given tables of Seebeck coefficients and conductivities by 1% or less, with a coefficient's size taken as at least 86 μV/K and at most 500."]}, "run_times": {"this_property": ["r²SCAN single point (15 atoms, 48 k-points): 9 s on 4 vCPUs (AMD EPYC).", "r²SCAN single point (15 atoms, 192 k-points): 11 s on 16 vCPUs (AMD EPYC).", "r²SCAN single point with band energies (15 atoms, 48 k-points, bands at 144 k-points): 13 s on 16 vCPUs (AMD EPYC).", "r²SCAN single point with band energies (15 atoms, 48 k-points, bands at 22 k-points): 13 s on 4 vCPUs (AMD EPYC).", "r²SCAN+SOC single point with band energies, 2 runs (15 atoms, 48 k-points): 31 s (bands at 85 k-points) and 33 s (bands at 100 k-points) on 16 vCPUs (AMD EPYC).", "r²SCAN+SOC single point with band energies, 5 runs (15 atoms, 48 k-points): from 67 s (bands at 211 k-points) to 2.3 min (bands at 212 k-points) on 16 vCPUs (Intel Xeon), summing to 9.1 min.", "BoltzTraP2, band interpolation and Boltzmann transport, 3 runs (15 atoms, 23 bands): from 42 s (604 irreducible k-points) to 63 s (1,204 irreducible k-points) on 4 vCPUs (AMD EPYC), summing to 2.7 min.", "BoltzTraP2, band interpolation and search for valleys (15 atoms, 23 bands, 153 irreducible k-points): 3 s on 4 vCPUs (Intel Xeon).", "Together these used 3.0 vCPU-hours."]}}